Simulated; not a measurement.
{"formula": "YFe4Ga", "space_group": "F-43m", "property": "optical response and colour of a metal", "method": {"name": "r²SCAN", "program": "dft", "known_error": "In our tests on 21 metals, its reflectance near 633 nm missed the measured one by 4 percentage points in the median, but by 19 to 28 in copper, TiN and AuAl₂, and in an earlier test by 38 in VN."}, "notes": ["The spectrum is that of independent particles, without local fields or spin–orbit coupling. The free electrons' damping isn't calculated, but taken as 0.1 eV. The transitions between bands are smeared by 0.1 eV, and their lifetimes, which would smooth peaks and dips, are left out.", "A reflectance is a flat surface's at normal incidence, and the colour is that of its mirror reflection in daylight. They and ε are means over polarisations. The film is free-standing and has that mean ε, and the sunlight is AM1.5G. The sphere is far smaller than the wavelength, and a value for a range is a mean over photon energy. The dip is the lowest clear local minimum from 390 to 750 nm, and its place is only rough.", "These are the figures of the magnetic order that is given, and can change much with that order. The plasma energy and colour can be far off if the moments are false.", "The lowest plasmon is taken as the first energy at which ε₁ rises through zero with an ε₂ under 2, or under 5 if that zero is sharp. The strongest peak of energy loss can lie far higher. Over 8 eV ε₁ often grazes zero, so the plasmon can be many eV wide, and another zero could have counted. Its energy hasn't been tested against measurement.", "The remaining notes are on the crystal's structure and ground state.", "r²SCAN puts the magnetic metals Cr, Fe and Co too low in energy beside many of their compounds, so one that has been made can seem unstable, most of all where that element is among its competing phases.", "r²SCAN can give a metal moments that are too large, or that the real one lacks, and can choose the wrong order."], "structure": {"cell": {"a": 7.122}, "sites": [["Y", "4a", 0, 0, 0], ["Fe", "16e", 0.6247, 0.6247, 0.6247], ["Ga", "4c", 0.25, 0.25, 0.25]], "relaxed_in": "r²SCAN", "starting_structure": "a calculated one from the Alexandria database"}, "values": {"unscreened_plasma_energy_of_free_electrons_eV": 2.74, "lowest_plasmon_eV": 10.07, "interband_onset_eV": null, "reflectance_percent": {"450 nm": 51, "550 nm": 58, "633 nm": 52, "650 nm": 51}, "permittivity_at_633_nm": {"ε1": 3.6, "ε2": 21}, "dip_in_reflectance": {"wavelength_nm": 690, "reflectance_percent": 49}, "interband_ε2": {"0.5 eV": 136, "0.75 eV": 89, "1 eV": 38, "1.25 eV": 19, "1.5 eV": 19, "2 eV": 22, "3 eV": 13, "5 eV": 10}, "colour_CIELAB": {"L*": 79, "a*": -4, "b*": 4, "C*": 6}, "sunlight_absorbed_by_an_opaque_piece_percent": 40, "daylight_through_a_10_nm_film_percent": 22, "absorption_of_a_small_sphere_in_water_um2_per_um3": {"400 to 700 nm": 16, "700 to 1350 nm": 6.4}, "mean_interband_ε2_from_800_to_2500_nm": 54}, "ground_state": {"method": "r²SCAN", "program": "dft", "energy_above_hull_meV_per_atom": 252, "magnetic_order": "ferromagnetic"}, "notes_on_the_results": {"notes": ["The mean ε₁ first rises through zero at 0.20 eV, but with an ε₂ of 193 that is too damped to count as a plasmon. The lowest zero that is sharp, or has little loss, is the plasmon at 10.07 eV.", "Up to 8 eV, the mean ε₂ of the transitions between bands has local peaks of 23 at 2.1 eV and 12 at 4.6 eV. It is already over 1 at 0.3 eV, the lowest energy that is looked at, so no onset is given. A clear window, in which it stays under 1 just above the plasmon, is looked for only where the plasmon lies under 5 eV.", "The absorption of a small sphere of it in water has no strong, clear peak between 0.5 and 5 eV, but rises to 52 μm² per μm³ by 5 eV. The sphere's plasmon needs ε₁ near −3.5 and a small ε₂."]}, "run_times": {"this_property": ["r²SCAN single point with independent-particle optics (6 atoms, 1,024 k-points, 104 bands, k·p interpolation between the k-points, spin-polarised): 98 s on 4 vCPUs (Intel Xeon)."]}}